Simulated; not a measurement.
{"formula": "ZrTaAs", "space_group": "I4/mmm", "property": "optical response and colour of a metal", "method": {"name": "r²SCAN", "program": "dft", "known_error": "In our tests on 21 metals, its reflectance near 633 nm missed the measured one by 4 percentage points in the median, but by 19 to 28 in copper, TiN and AuAl₂, and in an earlier test by 38 in VN."}, "notes": ["The spectrum is that of independent particles, without local fields or spin–orbit coupling. The free electrons' damping isn't calculated, but taken as 0.1 eV. The transitions between bands are smeared by 0.1 eV, and their lifetimes, which would smooth peaks and dips, are left out.", "A reflectance is a flat surface's at normal incidence, and the colour is that of its mirror reflection in daylight. They and ε are means over polarisations. The film is free-standing and has that mean ε, and the sunlight is AM1.5G. The sphere is far smaller than the wavelength, and a value for a range is a mean over photon energy. The dip is the lowest clear local minimum from 390 to 750 nm, and its place is only rough.", "The lowest plasmon is taken as the first energy at which ε₁ rises through zero with an ε₂ under 2, or under 5 if that zero is sharp. The strongest peak of energy loss can lie far higher. Over 8 eV ε₁ often grazes zero, so the plasmon can be many eV wide, and another zero could have counted. Its energy hasn't been tested against measurement."], "caution": "The crystal's structure or ground state is in some doubt; see the notes after the results.", "structure": {"cell": {"a": 3.905, "c": 14.48}, "sites": [["Zr", "4e", 0, 0, 0.1727], ["Ta", "4c", 0, 0.5, 0], ["As", "4e", 0, 0, 0.3637]], "relaxed_in": "r²SCAN", "starting_structure": "a calculated one, made by putting other elements into a structure from the Materials Project or the Crystallography Open Database and relaxing it with the learned potential PET-OMat"}, "values": {"unscreened_plasma_energy_of_free_electrons_eV": 4.36, "least_unscreened_plasma_energy_over_polarisations_eV": 3.56, "polarisation_of_plasmon_and_onset": "across c", "lowest_plasmon_eV": 19.84, "interband_onset_eV": null, "reflectance_percent": {"450 nm": 51, "550 nm": 57, "633 nm": 52, "650 nm": 53}, "permittivity_at_633_nm": {"ε1": 4.7, "ε2": 22}, "dip_in_reflectance": {"wavelength_nm": 630, "reflectance_percent": 52}, "interband_ε2": {"0.5 eV": 45, "0.75 eV": 32, "1 eV": 37, "1.25 eV": 31, "1.5 eV": 24, "2 eV": 22, "3 eV": 16, "5 eV": 12}, "colour_CIELAB": {"L*": 79, "a*": -5, "b*": 4, "C*": 6}, "sunlight_absorbed_by_an_opaque_piece_percent": 42, "daylight_through_a_10_nm_film_percent": 19, "width_of_hyperbolic_range_eV": 0.0, "absorption_of_a_small_sphere_in_water_um2_per_um3": {"400 to 700 nm": 13, "700 to 1350 nm": 5.1}, "mean_interband_ε2_from_800_to_2500_nm": 33}, "ground_state": {"method": "r²SCAN", "program": "dft", "energy_above_hull_meV_per_atom": 30, "magnetic_order": "none"}, "notes_on_the_results": {"notes": ["The free electrons' plasma energy is 4.36 eV (4.7 across c and 3.6 along c). The plasmon is given for light polarised across c, where the crystal conducts best. That polarisation's ε₁ first rises through zero at 1.67 eV, but with an ε₂ of 21 that is too damped to count as a plasmon. The lowest zero that is sharp, or has little loss, is the plasmon at 19.84 eV.", "Up to 8 eV, the mean ε₂ of the transitions between bands has a local peak of 13 at 4.9 eV. For light polarised across c, the ε₂ of the transitions between bands is already over 1 at 0.3 eV, the lowest energy that is looked at, so no onset is given. A clear window, in which it stays under 1 just above the plasmon, is looked for only where the plasmon lies under 5 eV.", "At 633 nm, depending on the polarisation, it reflects 52% across c and 54% along c, a contrast of 2 points.", "Between 0.5 and 5 eV, a small sphere of it in water absorbs with its most prominent peak at 3.88 eV, where its cross-section for each volume is 38 μm² per μm³ and ε is 0.02 + 8.3i for the polarisation that absorbs most. The sphere's plasmon needs ε₁ near −3.5 and a small ε₂.", "From 0.71 eV to 1.13 eV, ε₁ is negative for one polarisation and positive for another, and that is the widest of several such stretches. But to count as hyperbolic it has to be larger in size than ε₂ in both, and no such range is 0.05 eV wide. Within that stretch it comes nearest at 0.83 eV, where ε is −8.6 + 35i across c and 8.2 + 36i along c.", "The remaining notes are on the crystal's structure and ground state.", "The crystal lies 30 meV per atom above another structure of this formula, one from OQMD in space group Pnma."]}, "run_times": {"this_property": ["r²SCAN single point with independent-particle optics (6 atoms, 512 k-points, 95 bands, k·p interpolation between the k-points): 96 s on 4 vCPUs (Intel Xeon)."]}}